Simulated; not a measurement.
{"formula": "NaGaO2", "space_group": "Pna2_1", "property": "large polarons", "method": {"name": "r²SCAN, by Fröhlich's model and Feynman's solution of it, from the band masses, the Born charges and the vibrations at Γ", "program": "dft", "known_error": "In our tests on six simple semiconductors and halides, the electrons' coupling lay within 20% of the value that follows from measurements in five (listed by Devreese, arXiv:cond-mat/0004497) and was half of it in CuCl (whose measured phonon we took from memory), and holes, edges of d or f bands and compounds of Pb, Bi or Po weren't tested."}, "notes": ["Masses are in electron masses, at the polar phonons' energy from each band edge, and α is the Fröhlich coupling. The model leaves out short-range forces, which can trap a carrier whatever its α.", "Here k is in the reciprocal vectors of the cell that is given.", "The remaining notes are on the crystal's structure and ground state.", "The gap in r²SCAN is typically 20 to 30% too narrow, by our tests."], "values": {"electron_frohlich_coupling": 1.6, "electron_polaron_binding_meV": 110, "electron_polaron_mass_m_e": 0.51, "hole_frohlich_coupling": 4.41, "hole_polaron_binding_meV": 318, "hole_polaron_mass_m_e": null, "mean_longitudinal_polar_phonon_meV": 67}, "structure": {"cell": {"a": 5.516, "b": 7.189, "c": 5.284}, "sites": [["Na", "4a", 0.0673, 0.1225, 0], ["Ga", "4a", 0.0639, 0.6262, 0.0159], ["O", "4a", 0.0398, 0.5888, 0.3617], ["O", "4a", 0.1124, 0.1632, 0.4353]], "relaxed_in": "r²SCAN", "starting_structure": "a measured one from the Crystallography Open Database"}, "ground_state": {"method": "r²SCAN", "program": "dft", "energy_above_hull_meV_per_atom": 0, "magnetic_order": "none"}, "notes_on_the_results": {"notes": ["ε∞ is 2.90 and ε₀ is 6.16, and 1/ε∞ − 1/ε₀, as a mean over directions, is 0.182. The longitudinal polar modes that screen most lie between 39 and 95 meV.", "Electrons, at Γ: the conductivity mass is 0.38, and α uses ⟨√m⟩² = 0.37. Summed over the polar modes, α is 1.60, and with a mean phonon of 67 meV the length √(ħ/2mω) is 12.4 Å. The polaron is bound by 110 meV, and its mass is 0.51.", "Holes, at Γ: the conductivity mass is 2.9, and α uses ⟨√m⟩² = 2.8. Summed over the polar modes, α is 4.41, and with a mean phonon of 68 meV the length √(ħ/2mω) is 4.5 Å. The polaron is bound by 318 meV, and its mass is 10. With the band's anisotropy, the coupling adds to the polaron's mass, to first order, as α = 5.13 would in a round band. By direction and band, the masses run from about 1.5 to 9.4 or more, so one mass stands for them only roughly. So heavy a carrier, with so short a length, may really be a small polaron, which this model doesn't describe. Another valley at the zone-boundary point k = (0, 0.5, 0.5), 0.09 eV further from the gap, is left out. By another interpolation of the bands, summed over the whole zone with any other valleys, the conductivity mass is about 3.6 instead, so the polaron's mass counts as no value.", "Each band within 0.12 eV of an edge is calculated out to 0.4 Å⁻¹ from it, and interpolated smoothly between the calculated directions. The conductivity mass is from the carriers' mean squared speed in those bands, by Boltzmann's weights. Their kT is set to two fifths of the phonons' energy, so that a parabolic band's current would be carried at that energy.", "For the coupling and the range of masses, a band is taken as a parabola in each direction, which understates α and the polaron's mass where it flattens further out. Where it doesn't reach the phonons' energy, the parabola is fitted where it comes nearest to that, and is rough. In the coupling, a split-off band counts by its Boltzmann factor at 300 K, or is left out if it's over 0.04 eV away and flat in some direction. A polaron's mass is the conductivity mass times the factor that Feynman's whole solution gives for the ellipsoid that best fits its band."]}, "run_times": {"this_property": ["r²SCAN DFPT Γ-point phonons, permittivity and Born charges with their ground state (16 atoms, 48 k-points, further k-points of its own for the field's response): 1.7 min on 4 vCPUs (Intel Xeon 6975P-C).", "r²SCAN single point with band energies, 4 runs (16 atoms, 48 k-points): from 12 s (bands at 4 k-points) to 24 s (bands at 56 k-points) on 4 vCPUs (AMD EPYC), summing to 60 s.", "Together these used 11 vCPU-minutes."]}}